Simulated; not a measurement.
{"formula": "RbLiLaBr5", "space_group": "C2/c", "property": "Bader charges", "method": {"name": "r²SCAN+rVV10, with Bader's analysis of the density", "program": "our DFT code", "known_error": "In our tests on over 100 crystals, our DFT code's and VASP's mean charges of an element differed by 0.01 e in the median, and by about 0.3 e at most, in perchlorates, where our DFT code's match a calculation with all the electrons."}, "notes": ["Sites are numbered by element in the order of the structure's list, and are given only where an element's atoms differ by 0.05 e or more.", "A Bader charge is not an oxidation state: in a salt it's usually smaller, and in an alloy it also counts how the atoms share the space.", "Our own script averages the atoms' charges, and gives any maximum of the density on a bond between two like atoms of a non-metal or metalloid to those atoms.", "The remaining notes are on the crystal's structure and ground state.", "The gap of a halide in r²SCAN+rVV10 is typically 25 to 35% too narrow, by our tests."], "structure": {"cell": {"a": 9.221, "b": 12.817, "c": 10.484, "beta": 110.55}, "sites": [["Rb", "4e", 0, 0.3652, 0.25], ["Li", "4e", 0, 0.6869, 0.25], ["La", "4a", 0, 0, 0], ["Br", "4e", 0, 0.1019, 0.25], ["Br", "8f", 0.1245, 0.2012, 0.6221], ["Br", "8f", 0.1814, 0.4258, 0.9451]], "relaxed_in": "r²SCAN+rVV10", "starting_structure": "a calculated one from the Alexandria database"}, "values": {"mean_charges_e": {"Rb": 0.87, "Li": 0.9, "La": 2.03, "Br": -0.76}, "charges_of_unlike_sites_e": {"Br1": -0.71, "Br2": -0.77, "Br3": -0.78}, "mean_basin_volumes_Å3": {"Rb": 30.3, "Li": 4.0, "La": 21.7, "Br": 45.2}}, "ground_state": {"method": "r²SCAN+rVV10", "program": "our DFT code", "energy_above_hull_meV_per_atom": 83, "magnetic_order": "none"}, "notes_on_the_results": {"notes": ["The basins leave out 3% of the cell, where the density is under 0.001 electrons per bohr³."]}, "run_times": {"this_property": ["Our DFT code, r²SCAN+rVV10 single point with Bader charges (16 atoms, 84 k-points): 17 s on 16 vCPUs (Intel Xeon)."]}}